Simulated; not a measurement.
{"formula": "Y2ScAl", "space_group": "P4mm", "property": "altermagnetism and spin splitting", "method": {"name": "r²SCAN", "program": "dft", "known_error": "Its classing of a given order agreed with a second analysis for all 137 antiferromagnets in our tests, so it is as sure as the calculated order and structure."}, "notes": ["The remaining notes are on the crystal's structure and ground state.", "r²SCAN can give a metal moments that are too large, or that the real one lacks, and can choose the wrong order."], "caution": "The crystal's structure or ground state is in some doubt; see the notes after the results.", "values": {"is_altermagnet": false, "largest_spin_moment_within_a_sphere_μB": 0.2}, "structure": {"cell": {"a": 3.483, "c": 8.693}, "sites": [["Y", "1a", 0, 0, 0], ["Y", "1b", 0.5, 0.5, 0.3119], ["Sc", "1a", 0, 0, 0.5846], ["Al", "1b", 0.5, 0.5, 0.7747]], "relaxed_in": "r²SCAN", "starting_structure": "a calculated one from the Alexandria database"}, "ground_state": {"method": "r²SCAN", "program": "dft", "energy_above_hull_meV_per_atom": 66, "magnetic_order": "antiferromagnetic"}, "notes_on_the_results": {"notes": ["In the calculated order, spins are opposed in half of the Sc–Sc pairs at 3.48 Å and in half of the Y1–Y1 pairs at 3.48 Å. An element's sites are numbered as they come in the structure. The real crystal's pattern can be another.", "It isn't an altermagnet, since a translation takes one spin's atoms to the other's, which makes the two spins' bands the same at every k-point. None of the orders that were searched is one.", "The remaining notes are on the crystal's structure and ground state.", "Another structure of this formula, one from Alexandria in space group Imm2, lies 24 meV per atom below the crystal."]}}